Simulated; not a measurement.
{"formula": "Ba2Zn2As2O", "space_group": "P6_3/mmc", "property": "orbital make-up of the electronic states", "method": {"name": "r²SCAN, with Löwdin's projections of the states", "program": "our DFT code", "known_error": "In our tests on 61 crystals, our DFT code and VASP agreed within 0.05 eV on a centre and 1 point on a share nine times in ten, but another choice of orbitals often changes a share by 10 to 60% of itself, and typically moves a centre by 0.1 eV, or by 0.3 for an early metal's d and 0.7 for a metal's p."}, "notes": ["Our DFT code projects the states on free atoms' orbitals, made orthogonal by Löwdin's method, and our own script averages over energy, so counts and shares are approximate.", "A shell's centre is the mean energy of the middle 80% of its filled states, over all its element's atoms, and its marks are the means around their 10% and 90% points. Its count includes its share of the bonds, so a formally empty shell has one too.", "What a shell has below the lowest energy that is counted, as in the 2s bands of N, O and F, is left out, so its count can be short.", "In our tests against measurement (in arXiv:1505.05245 and arXiv:2007.11150), r²SCAN put the d states of Zn and Cd 1.6 to 3.2 eV too high.", "Energies are from the valence-band top, and states are counted down to −12 eV, or −17 for Ba 5p, Zn 3d and As 4s. A shell may have gaps between its marks, so its centre is a mean and needn't be a level. Weight in a distant band can pull a mark far out, and the centre too.", "The shares of the highest filled and the lowest empty state are means over any states that are degenerate with them. Those within 0.3 eV can differ, since a flatter band nearby can outweigh that state.", "The empty d shell of Ba is projected on for the shares, and not for the counts.", "The d shell of Ba is wide enough to take in part of the neighbours' states, so its weight in the filled states can be too high.", "These states are calculated without spin–orbit coupling, which would split Ba 5p.", "The remaining notes are on the crystal's structure and ground state.", "The gap of an oxide of Zn, Cd, In or tetravalent Sn in r²SCAN is often half the real one."], "caution": "Some of these results are doubtful; see the notes after them.", "values": {"filled_shells": {"Ba 5p": {"electrons_per_atom": 5.9, "centre_eV": -12.57, "lower_mark_eV": -13.4, "upper_mark_eV": -10.8}, "Zn 3d": {"electrons_per_atom": 10.0, "centre_eV": -6.81, "lower_mark_eV": -7.1, "upper_mark_eV": -6.5}, "As 4s": {"electrons_per_atom": 1.8, "centre_eV": -10.01, "lower_mark_eV": -11.1, "upper_mark_eV": -7.5}, "As 4p": {"electrons_per_atom": 4.7, "centre_eV": -1.69, "lower_mark_eV": -4.1, "upper_mark_eV": -0.6}, "O 2p": {"electrons_per_atom": 5.3, "centre_eV": -2.78, "lower_mark_eV": -5.7, "upper_mark_eV": -1.3}}, "shares_within_0.3_eV_of_the_valence_band_top_percent": {"As 4p": 81, "O 2p": 8, "Ba 5d": 3, "Zn 3d": 3, "the rest": 5}, "shares_within_0.3_eV_of_the_conduction_band_bottom_percent": {"As 4s": 27, "Ba 5d": 13, "As 4p": 11, "O 2p": 1, "the rest": 49}, "shares_of_the_highest_filled_state_percent": {"As 4p": 86, "O 2p": 6, "Zn 3d": 3, "the rest": 5}, "shares_of_the_lowest_empty_state_percent": {"As 4s": 33, "Ba 5d": 10, "As 4p": 2, "the rest": 54}}, "structure": {"cell": {"a": 4.395, "c": 19.473}, "sites": [["Ba", "2a", 0, 0, 0], ["Ba", "2b", 0, 0, 0.25], ["Zn", "4f", "1/3", "2/3", 0.1437], ["As", "4f", "1/3", "2/3", 0.6113], ["O", "2c", "1/3", "2/3", 0.25]], "relaxed_in": "r²SCAN", "starting_structure": "a calculated one from the Open Quantum Materials Database"}, "ground_state": {"method": "r²SCAN", "program": "our DFT code", "energy_above_hull_meV_per_atom": 0, "magnetic_order": "none"}, "notes_on_the_results": {"notes": ["The highest energy at which Ba 5p holds most of the states is −11.14 eV, and the next band begins 0.40 eV above that.", "At the conduction-band bottom the band is so light that few k-points lie near it, so the shares within 0.3 eV of it may be off by 10 points.", "The rest of the states lies in shells that aren't named, such as most elements' outer s, or in no orbital, as between the atoms. At the conduction-band bottom it is so large that the named shells are a poor description. Most metals' empty p shells aren't projected on, so their neighbours' counts and shares take in part of that weight."]}, "run_times": {"this_property": ["Our DFT code, r²SCAN single point with density of states, 2 runs (14 atoms, 192 k-points, 675-point k-mesh for the density of states): 19 to 22 s each on 16 vCPUs (AMD EPYC).", "Of these, the runs added for the analysis of the shells (methods run: r²SCAN) used 5.1 vCPU-minutes.", "Of these, the runs added for the analysis of the band edges (methods run: r²SCAN) used 5.9 vCPU-minutes.", "A calculation may also rest on runs that weren't added for it."]}}